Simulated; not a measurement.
{"formula": "Ba2AlH7", "space_group": "C2/c", "property": "dielectric response", "method": {"name": "r²SCAN perturbation theory, at 0 K", "program": "dft", "known_error": "In our tests against measurements, in r²SCAN, electronic permittivities of main-group and closed-shell compounds were typically 4% too high (65 crystals), and static ones under 20 were 4% off (85, mostly measured at room temperature)."}, "notes": ["The indices and the reflectance, at normal incidence, hold well below the gap and above the vibrations, and the polarisability is by Clausius and Mossotti's relation. A single permittivity is a mean over directions, and the single index and the reflectance follow from the mean electronic permittivity. The principal indices are listed lowest first, and the birefringence is their spread.", "Tensors have x along a and y in the plane of a and b, and a Born tensor is that of the atom at its site's listed position, with a row for each direction of the field. An element's sites are numbered in the structure's order.", "The listed frequencies are harmonic, at Γ and transverse, with each degenerate set given once. Stability away from Γ wasn't calculated.", "The remaining notes are on the crystal's structure and ground state.", "The gap in r²SCAN is typically 20 to 30% too narrow, by our tests."], "structure": {"cell": {"a": 14.207, "b": 10.218, "c": 8.542, "beta": 114.83}, "sites": [["Ba", "8f", 0.0935, 0.1646, 0.0181], ["Ba", "8f", 0.1435, 0.4247, 0.4779], ["Al", "8f", 0.1759, 0.1441, 0.7006], ["H", "8f", 0.0572, 0.3965, 0.1252], ["H", "8f", 0.082, 0.0437, 0.717], ["H", "8f", 0.1008, 0.1518, 0.478], ["H", "8f", 0.1019, 0.2791, 0.7213], ["H", "8f", 0.2347, 0.2534, 0.3261], ["H", "8f", 0.2414, 0.0049, 0.6845], ["H", "8f", 0.2512, 0.3558, 0.0787]], "relaxed_in": "r²SCAN", "starting_structure": "a measured one, of the deuterated compound, from the Crystallography Open Database"}, "values": {"static_permittivity": 11.0, "electronic_permittivity": 4.0, "ionic_permittivity": 6.97, "refractive_index": 2.0, "principal_refractive_indices": [1.978, 1.99, 2.029], "birefringence": 0.051, "reflectance_below_the_gap": 0.111, "electronic_polarisability_Å3_per_formula_unit": 16.8, "static_permittivity_tensor": [[11.2, 0, 0.5], [0, 11.6, 0], [0.5, 0, 10.1]], "electronic_permittivity_tensor": [[4.11, 0, 0.04], [0, 3.96, 0], [0.04, 0, 3.92]], "born_charges_e": [{"site": "Ba1", "mean": 2.44, "tensor": [[2.61, 0.06, 0.18], [0.01, 2.32, 0.04], [0.16, 0.08, 2.4]]}, {"site": "Ba2", "mean": 2.35, "tensor": [[2.38, 0.08, -0.13], [0.05, 2.41, 0.05], [-0.11, 0.03, 2.27]]}, {"site": "Al", "mean": 1.89, "tensor": [[1.98, -0.05, 0.03], [-0.09, 1.86, -0.07], [0.03, -0.01, 1.84]]}, {"site": "H1", "mean": -1.08, "tensor": [[-1.18, 0, -0.04], [0.02, -1.03, -0.05], [-0.04, -0.04, -1.03]]}, {"site": "H2", "mean": -0.93, "tensor": [[-1.0, -0.03, -0.02], [-0.02, -0.88, -0.12], [0.01, -0.12, -0.9]]}, {"site": "H3", "mean": -0.94, "tensor": [[-0.93, -0.04, -0.04], [-0.05, -0.91, 0.01], [-0.07, 0.06, -0.98]]}, {"site": "H4", "mean": -0.96, "tensor": [[-1.0, 0.08, 0.09], [0.07, -1.0, 0.04], [0.09, 0.02, -0.9]]}, {"site": "H5", "mean": -0.92, "tensor": [[-1.0, -0.13, -0.01], [-0.11, -0.95, 0.03], [-0.01, 0.03, -0.82]]}, {"site": "H6", "mean": -0.93, "tensor": [[-0.93, 0.11, 0.01], [0.11, -1.04, 0.02], [0.02, -0.04, -0.81]]}, {"site": "H7", "mean": -0.92, "tensor": [[-0.94, 0.01, -0.07], [0.02, -0.77, 0.07], [-0.09, 0.01, -1.06]]}], "infrared_active_frequencies_cm-1": [63, 76, 76, 82, 84, 86, 105, 110, 118, 186, 192, 212, 215, 226, 238, 460, 484, 518, 527, 562, 577, 586, 648, 692, 720, 746, 770, 792, 794, 796, 803, 820, 833, 841, 844, 857, 887, 910, 954, 966, 992, 994, 1030, 1037, 1072, 1149, 1205, 1244, 1310, 1330, 1337, 1372, 1373, 1379, 1404, 1546, 1550], "permittivity_that_each_adds": [0.04, 0.01, 0.0, 0.0, 0.0, 0.0, 0.0, 0.01, 0.0, 1.31, 0.94, 0.07, 0.87, 0.17, 0.01, 0.05, 0.02, 0.0, 0.01, 0.11, 0.19, 0.0, 0.25, 0.23, 0.29, 1.0, 0.06, 0.13, 0.06, 0.09, 0.18, 0.29, 0.08, 0.1, 0.07, 0.03, 0.06, 0.0, 0.01, 0.0, 0.0, 0.0, 0.0, 0.01, 0.03, 0.0, 0.01, 0.0, 0.01, 0.04, 0.02, 0.0, 0.03, 0.06, 0.02, 0.0, 0.0], "other_optical_frequencies_cm-1": [71, 71, 74, 74, 78, 81, 84, 87, 93, 105, 112, 113, 203, 209, 221, 224, 240, 244, 469, 504, 514, 535, 567, 576, 637, 691, 699, 707, 787, 799, 800, 808, 820, 832, 837, 853, 876, 876, 887, 906, 921, 976, 980, 988, 1016, 1019, 1027, 1027, 1164, 1209, 1249, 1251, 1329, 1333, 1378, 1382, 1392, 1407, 1543, 1547], "highest_polar_longitudinal_frequency_cm-1": 1552}, "ground_state": {"method": "r²SCAN", "program": "dft", "energy_above_hull_meV_per_atom": 0, "magnetic_order": "none"}, "notes_on_the_results": {"notes": ["Of the 6.97 that the ions add to the mean permittivity, 1.31 comes from the vibration at 186 cm⁻¹ (kinetic energy 73% Al, 17% H and 10% Ba), 1.00 from that at 746 cm⁻¹ (93% H) and 0.94 from that at 192 cm⁻¹ (73% Al, 14% H and 13% Ba). The polar vibrations' mean frequency, weighted by what each adds and taken over inverse squares, is 271 cm⁻¹. That leaves out those under 186 cm⁻¹, which together add only 0.07.", "The lowest optical vibration's kinetic energy is 96% Ba, and the highest one's 100% H.", "The structure's symmetry forbids piezoelectricity."]}, "run_times": {"this_property": ["r²SCAN DFPT Γ-point phonons, permittivity and Born charges with their ground state (40 atoms, 24 k-points, further k-points of its own for the field's response): 34 s on 16 vCPUs (AMD EPYC)."]}}